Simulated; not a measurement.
{"material": "amorphous SiO₂/largely crystalline HfO₂ with an oxide layer of 50% Be and 50% Ce", "family": "dipole layers between amorphous silica and largely crystalline hafnia", "design": {"dopant": "Be", "codopant": "Ce", "share": 50}, "added_cations_1e14_per_cm2": {"Be": 3.63, "Ce": 3.63}, "method": "Learned potentials made this structure. NEP89 quenched the two films, and PET-MAD relaxed them, and then, with every mass set to 25 u, melted the middle of the stack at 5000 K, held it at 3200 K for 4.5 ps, cooled it to 1400 K in 9 ps and then to 100 K, and relaxed it. r²SCAN at 500 eV (PAW, Γ point, dipole correction) then relaxed it for up to 12 steps, towards 0.12 eV/Å. Atoms tagged 0 stayed where the potentials put them, and those tagged 2 moved as one body. The undoped stacks' and crystalline oxides' values were calculated beforehand in the DFT code, with the same PAW files. A threshold shift is the vacuum step of a blank, which is the same stack with a layer of HfO₂, less this stack's.", "check_against_measurements": "This method missed its check: for six elements, differences between mean shifts were 0.32 V off, where 0.25 was allowed and predicting no change gives 0.44. That supports a large change's direction, and not its size. The other quantities are unchecked. No measured shift was compared for Be. No measured shift was compared for Ce.", "limits": "There is no silicon channel, gate metal or fixed charge, and the layer was put at the interface by hand. The potentials have no explicit long-range electrostatics. PET-MAD's energies favour large dipoles more than r²SCAN's do, so it probably exaggerates differences between layers. The slab's free faces can set its gap. The melt's height is fixed by an assumed volume for each oxide, which the added thickness mostly repeats.", "note": "This is one small glass. Its step scatters from glass to glass by 0.6 to 1.2 V, depending on the layer, so only the mean of many is a prediction. A state's shares are as the DFT code divides it among the atoms, and another division would give other shares.", "zero_of_the_shifts": "The blank only adds HfO₂ to HfO₂, which should shift nothing, yet its vacuum step lies 0.26 ± 0.05 V from that of the stack with no layer, for an unknown cause. So the zero of these shifts is unsure by about that much, and those from the blank were mostly more negative than the measured ones.", "threshold_shift_of_all_cells_V": {"mean": -0.338, "standard_error": 0.061, "cells": 125, "mean_from_the_stack_with_no_layer": -0.088}, "r2SCAN": {"vacuum_step_hafnia_less_silica_eV": -0.833, "slab_gap_eV": 1.603, "highest_filled_state_shares": {"O": 0.95, "Si": 0.0, "Hf": 0.04, "Be": 0.0, "Ce": 0.0}, "lowest_empty_state_shares": {"O": 0.05, "Si": 0.0, "Hf": 0.0, "Be": 0.0, "Ce": 0.95}, "threshold_shift_V": -0.258, "largest_force_left_eV_per_angstrom": 0.096, "dopants": {"Be": {"effective_coordination_number": 2.8, "oxygen_bond_angstrom": 1.554, "share_of_its_oxygens_on_Si": 0.7, "share_of_its_oxygens_on_Hf": 0.1}, "Ce": {"effective_coordination_number": 4.36, "oxygen_bond_angstrom": 2.194, "share_of_its_oxygens_on_Si": 0.07, "share_of_its_oxygens_on_Hf": 0.73}}, "Si_O_Si_bridges": 44, "oxygens_on_one_Si": 8, "O_O_bonds": 0}, "structure_from_the_learned_potentials": {"cell_angstrom": [10.5, 10.5, 29.0], "elements": "O O O Si O O Si Si O O O O O O Si O O Si Si O O O Si O O Si Si Si Si O O O Si Si O O O O O O O O O Si O Si O O O O O O Si Si Si O Si O Si O Si O O Si O Si Si O O O O O O O Hf Hf O O O Hf O O O Hf O Hf Hf O O O O Hf O Hf O O Hf O Hf O Hf O O Hf O Hf O O O O O O Hf O O O O Hf Hf Hf O O O O O Hf O Hf O O O Hf Hf Hf O O Hf O Hf O O O O O O Be O O O Be O Ce O Be Ce O Ce O O O Ce O O Be", "tags": "01010100010011000111100111110000001010000111001100110011100000001111001121211112211112222111111121111222212212222111221122211112121121122122112111111111111111111111", "positions_angstrom": [[1.491, 1.993, 9.025], [2.793, 6.161, 12.444], [9.067, 2.102, 5.519], [2.402, 0.107, 13.769], [9.126, 8.83, 7.677], [3.435, 3.73, 12.679], [10.117, 4.784, 8.401], [3.852, 3.66, 6.688], [1.049, 8.034, 7.744], [5.119, 8.55, 10.313], [8.272, 7.332, 5.677], [5.706, 0.946, 8.246], [7.637, 2.006, 10.063], [0.27, 10.22, 8.895], [5.2, 6.271, 7.303], [8.322, 10.027, 5.482], [3.523, 3.583, 8.248], [0.828, 0.785, 9.927], [2.348, 4.718, 11.958], [0.78, 4.425, 12.361], [7.521, 7.739, 11.019], [2.605, 4.09, 5.776], [10.39, 8.672, 8.68], [1.852, 10.399, 10.858], [9.375, 6.232, 12.009], [8.686, 1.98, 11.31], [6.501, 8.997, 10.976], [9.896, 4.746, 11.59], [1.323, 4.971, 6.151], [8.034, 4.657, 5.873], [4.728, 7.453, 6.297], [4.507, 6.543, 8.75], [7.152, 0.854, 8.997], [3.943, 8.838, 6.593], [2.702, 7.914, 10.382], [4.949, 4.838, 6.599], [10.094, 4.762, 9.98], [9.481, 3.463, 7.697], [6.614, 1.457, 5.8], [8.233, 0.871, 7.778], [0.058, 4.29, 5.411], [7.19, 10.054, 9.957], [2.362, 4.345, 10.369], [3.978, 7.93, 9.391], [1.112, 4.947, 7.779], [1.286, 8.006, 6.131], [10.125, 1.372, 10.854], [3.607, 2.113, 10.598], [4.82, 10.1, 6.166], [6.773, 6.34, 7.564], [8.884, 3.497, 11.873], [10.016, 7.97, 10.088], [9.26, 3.594, 6.08], [5.319, 1.043, 6.656], [2.736, 3.006, 9.528], [3.268, 9.381, 12.786], [4.021, 2.293, 12.172], [9.29, 6.03, 7.762], [9.034, 8.709, 6.052], [0.013, 8.662, 5.403], [8.076, 6.075, 6.68], [2.578, 8.879, 5.743], [1.52, 6.485, 5.654], [8.101, 0.973, 6.156], [6.153, 9.495, 12.482], [2.219, 8.946, 11.511], [9.083, 7.717, 11.418], [1.068, 8.259, 12.401], [3.565, 8.89, 8.172], [4.25, 2.17, 6.26], [5.576, 2.118, 12.367], [8.126, 1.114, 12.635], [6.898, 5.403, 22.891], [1.025, 1.361, 17.731], [4.186, 5.64, 22.99], [4.471, 9.108, 19.275], [2.622, 6.51, 19.977], [4.787, 8.112, 14.469], [0.373, 8.813, 17.205], [4.303, 1.737, 23.03], [8.21, 0.288, 23.032], [6.775, 1.873, 14.77], [5.338, 3.646, 19.576], [6.41, 0.461, 17.578], [2.488, 8.913, 18.74], [6.968, 7.33, 22.204], [1.404, 3.596, 21.421], [5.265, 7.353, 23.423], [10.484, 3.52, 23.01], [5.544, 2.265, 17.16], [10.47, 3.449, 16.078], [1.342, 3.645, 17.651], [2.8, 2.897, 16.345], [9.59, 8.822, 19.421], [8.389, 1.3, 20.613], [5.406, 4.957, 17.315], [9.561, 9.111, 22.826], [6.135, 0.004, 19.468], [4.0, 5.13, 19.189], [8.707, 10.208, 18.137], [9.753, 1.471, 19.005], [8.027, 8.088, 23.597], [8.313, 6.213, 21.059], [9.176, 5.14, 22.584], [5.693, 1.987, 21.597], [2.023, 10.146, 17.229], [2.717, 2.147, 21.948], [4.896, 5.427, 21.176], [2.72, 5.288, 17.603], [2.332, 5.053, 22.427], [2.981, 0.029, 23.19], [8.485, 9.044, 21.115], [6.388, 3.909, 21.442], [8.763, 10.15, 14.881], [3.439, 9.751, 20.901], [2.387, 3.757, 19.592], [10.26, 6.8, 23.07], [4.176, 8.967, 22.66], [9.531, 5.409, 15.841], [8.708, 8.782, 16.452], [4.634, 3.688, 23.505], [5.494, 0.048, 23.15], [8.021, 3.327, 22.489], [4.173, 5.588, 15.064], [0.237, 5.641, 17.654], [9.246, 5.536, 19.196], [0.392, 10.338, 19.752], [9.388, 1.832, 22.367], [7.75, 4.126, 19.89], [0.208, 0.382, 22.977], [10.182, 3.443, 18.882], [6.796, 3.663, 18.133], [6.83, 0.147, 21.524], [1.74, 7.048, 18.134], [2.925, 7.688, 16.489], [2.879, 7.38, 22.886], [1.69, 0.251, 21.457], [8.03, 2.01, 17.601], [1.296, 6.858, 21.678], [5.801, 8.801, 21.257], [0.368, 1.909, 20.904], [0.023, 5.098, 20.999], [0.838, 8.827, 21.793], [6.692, 9.165, 16.664], [0.729, 6.22, 14.976], [0.154, 9.355, 12.925], [4.858, 7.244, 18.615], [9.191, 9.009, 12.494], [3.252, 1.371, 13.29], [6.666, 1.649, 13.27], [8.596, 7.462, 18.321], [2.486, 7.054, 14.402], [8.458, 7.092, 15.529], [4.919, 8.997, 13.271], [4.492, 3.536, 15.626], [0.833, 0.109, 13.426], [8.831, 2.239, 15.245], [8.241, 4.934, 17.466], [8.427, 4.148, 14.725], [4.309, 10.263, 17.637], [5.234, 7.18, 16.361], [2.575, 10.206, 15.294], [0.25, 7.221, 19.731], [8.411, 10.128, 13.378]]}, "structure_after_r2SCAN": {"cell_angstrom": [10.5, 10.5, 29.0], "elements": "O O O Si O O Si Si O O O O O O Si O O Si Si O O O Si O O Si Si Si Si O O O Si Si O O O O O O O O O Si O Si O O O O O O Si Si Si O Si O Si O Si O O Si O Si Si O O O O O O O Hf Hf O O O Hf O O O Hf O Hf Hf O O O O Hf O Hf O O Hf O Hf O Hf O O Hf O Hf O O O O O O Hf O O O O Hf Hf Hf O O O O O Hf O Hf O O O Hf Hf Hf O O Hf O Hf O O O O O O Be O O O Be O Ce O Be Ce O Ce O O O Ce O O Be", "tags": "01010100010011000111100111110000001010000111001100110011100000001111001121211112211112222111111121111222212212222111221122211112121121122122112111111111111111111111", "positions_angstrom": [[1.491, 1.993, 9.025], [2.781, 6.172, 12.298], [9.067, 2.102, 5.519], [2.471, 0.134, 13.686], [9.126, 8.83, 7.677], [3.369, 3.731, 12.655], [10.117, 4.784, 8.401], [3.852, 3.66, 6.688], [1.049, 8.034, 7.744], [5.12, 8.545, 10.321], [8.272, 7.332, 5.677], [5.706, 0.946, 8.246], [7.6, 2.033, 10.03], [0.243, 10.227, 8.881], [5.2, 6.271, 7.303], [8.322, 10.027, 5.482], [3.523, 3.583, 8.248], [0.806, 0.796, 9.903], [2.304, 4.72, 11.91], [0.748, 4.417, 12.342], [7.526, 7.739, 11.009], [2.605, 4.09, 5.776], [10.39, 8.672, 8.68], [1.845, 10.422, 10.814], [9.383, 6.267, 12.018], [8.672, 2.03, 11.252], [6.521, 9.004, 10.94], [9.872, 4.781, 11.578], [1.323, 4.971, 6.151], [8.034, 4.657, 5.873], [4.728, 7.453, 6.297], [4.507, 6.543, 8.75], [7.152, 0.854, 8.997], [3.943, 8.838, 6.593], [2.676, 7.931, 10.339], [4.949, 4.838, 6.599], [10.084, 4.802, 9.974], [9.481, 3.463, 7.697], [6.614, 1.457, 5.8], [8.233, 0.871, 7.778], [0.058, 4.29, 5.411], [7.223, 10.032, 9.908], [2.308, 4.314, 10.336], [3.978, 7.93, 9.39], [1.112, 4.947, 7.779], [1.286, 8.006, 6.131], [10.107, 1.416, 10.81], [3.658, 2.13, 10.569], [4.82, 10.1, 6.166], [6.773, 6.34, 7.564], [8.84, 3.544, 11.808], [10.029, 7.96, 10.077], [9.26, 3.594, 6.08], [5.319, 1.043, 6.656], [2.735, 2.992, 9.516], [3.309, 9.411, 12.683], [4.062, 2.355, 12.135], [9.29, 6.03, 7.762], [9.034, 8.709, 6.052], [0.013, 8.662, 5.403], [8.076, 6.075, 6.68], [2.578, 8.879, 5.743], [1.52, 6.485, 5.654], [8.101, 0.973, 6.156], [6.201, 9.595, 12.416], [2.214, 8.971, 11.463], [9.091, 7.743, 11.404], [1.079, 8.317, 12.392], [3.565, 8.89, 8.172], [4.25, 2.17, 6.26], [5.621, 2.333, 12.389], [8.119, 1.163, 12.559], [7.024, 5.432, 22.663], [1.128, 1.44, 17.522], [4.311, 5.669, 22.763], [4.625, 9.13, 19.069], [2.748, 6.518, 19.76], [4.879, 8.125, 14.299], [0.535, 8.829, 16.984], [4.428, 1.766, 22.803], [8.335, 0.317, 22.805], [6.85, 1.861, 14.725], [5.47, 3.672, 19.357], [6.502, 0.492, 17.333], [2.646, 8.9, 18.534], [7.093, 7.359, 21.977], [1.529, 3.625, 21.194], [5.39, 7.382, 23.196], [10.609, 3.549, 22.782], [5.632, 2.309, 16.996], [10.579, 3.488, 15.874], [1.47, 3.685, 17.435], [2.885, 2.926, 16.089], [9.741, 8.869, 19.213], [8.521, 1.321, 20.39], [5.56, 4.977, 17.076], [9.686, 9.139, 22.598], [6.29, 0.029, 19.226], [4.12, 5.142, 18.986], [8.879, 10.254, 17.906], [9.872, 1.522, 18.794], [8.152, 8.117, 23.37], [8.438, 6.242, 20.832], [9.302, 5.168, 22.357], [5.819, 2.015, 21.37], [2.116, 10.197, 17.115], [2.842, 2.175, 21.721], [5.022, 5.456, 20.948], [2.864, 5.304, 17.38], [2.457, 5.081, 22.2], [3.106, 0.058, 22.962], [8.611, 9.072, 20.888], [6.513, 3.937, 21.215], [8.861, 10.21, 14.742], [3.569, 9.79, 20.668], [2.519, 3.775, 19.361], [10.385, 6.828, 22.843], [4.301, 8.995, 22.432], [9.645, 5.445, 15.641], [8.842, 8.795, 16.283], [4.759, 3.716, 23.277], [5.619, 0.076, 22.923], [8.146, 3.356, 22.261], [4.322, 5.618, 14.866], [0.363, 5.666, 17.446], [9.376, 5.558, 18.99], [0.586, 10.365, 19.477], [9.513, 1.86, 22.14], [7.884, 4.149, 19.666], [0.334, 0.411, 22.75], [10.293, 3.493, 18.656], [6.927, 3.7, 17.923], [6.955, 0.176, 21.297], [1.876, 7.061, 17.926], [3.129, 7.663, 16.319], [3.005, 7.409, 22.658], [1.815, 0.279, 21.229], [8.15, 2.045, 17.386], [1.421, 6.886, 21.451], [5.926, 8.83, 21.03], [0.49, 1.935, 20.669], [0.152, 5.126, 20.768], [0.963, 8.855, 21.566], [6.812, 9.148, 16.474], [0.866, 6.208, 14.823], [0.172, 9.429, 12.91], [5.005, 7.258, 18.414], [9.217, 9.082, 12.408], [3.392, 1.357, 13.242], [6.708, 1.728, 13.224], [8.749, 7.526, 18.082], [2.624, 7.083, 14.271], [8.628, 7.148, 15.28], [4.952, 9.069, 13.159], [4.622, 3.548, 15.421], [0.901, 0.192, 13.355], [8.966, 2.263, 15.096], [8.353, 4.993, 17.249], [8.523, 4.175, 14.534], [4.434, 10.311, 17.446], [5.394, 7.167, 16.18], [2.663, 10.178, 15.186], [0.376, 7.254, 19.511], [8.407, 10.182, 13.272]]}, "run_times": ["melt and quench of 2 cells with the learned potential PET-MAD, 64 runs (164 atoms): 2,115 to 5,025 s each on 4 vCPUs (AMD EPYC, Intel Xeon).", "r²SCAN relaxation, 128 runs (164 atoms): 393 to 2,494 s each on 16 vCPUs (AMD EPYC, Intel Xeon).", "HSE06 single point, 4 runs (164 atoms): 397 to 763 s each on 16 vCPUs (AMD EPYC)."]}